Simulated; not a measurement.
{"formula": "Na2Mg2RuH8", "space_group": "Pbam", "property": "large polarons", "method": {"name": "r²SCAN, by Fröhlich's model and Feynman's solution of it, from the band masses, the Born charges and the vibrations at Γ", "program": "dft", "known_error": "In our tests on six simple semiconductors and halides, the electrons' coupling lay within 20% of the value that follows from measurements in five (listed by Devreese, arXiv:cond-mat/0004497) and was half of it in CuCl (whose measured phonon we took from memory), and holes, edges of d or f bands and compounds of Pb, Bi or Po weren't tested."}, "notes": ["Masses are in electron masses, at the polar phonons' energy from each band edge, and α is the Fröhlich coupling. The model leaves out short-range forces, which can trap a carrier whatever its α.", "Here k is in the reciprocal vectors of the cell that is given.", "The remaining notes are on the crystal's structure and ground state.", "The gap in r²SCAN is typically 20 to 30% too narrow, by our tests."], "values": {"electron_frohlich_coupling": null, "electron_polaron_binding_meV": null, "electron_polaron_mass_m_e": null, "hole_frohlich_coupling": 6.54, "hole_polaron_binding_meV": null, "hole_polaron_mass_m_e": null, "mean_longitudinal_polar_phonon_meV": 58}, "structure": {"cell": {"a": 5.337, "b": 11.005, "c": 4.619}, "sites": [["Na", "4g", 0.0016, 0.3595, 0], ["Mg", "4h", 0.041, 0.868, 0.5], ["Ru", "2a", 0, 0, 0], ["H", "4g", 0.0394, 0.847, 0], ["H", "4h", 0.1434, 0.2808, 0.5], ["H", "8i", 0.2264, 0.0137, 0.2528]], "relaxed_in": "r²SCAN", "starting_structure": "a calculated one from the Materials Cloud three-dimensional crystals database, as copied in the data set Massive Atomic Diversity"}, "ground_state": {"method": "r²SCAN", "program": "dft", "energy_above_hull_meV_per_atom": 0, "magnetic_order": "none"}, "notes_on_the_results": {"notes": ["ε∞ is 3.58 and ε₀ is 10.2, and 1/ε∞ − 1/ε₀, as a mean over directions, is 0.178. The longitudinal polar modes that screen most lie between 22 and 201 meV. One mean stands for them only roughly.", "Electrons, at the zone-boundary point k = (0.5, 0.5, 0.5): their bands are flat in some direction, so they have no mass, and the model doesn't apply.", "Holes, at Γ: the conductivity mass is 4.8, and α uses ⟨√m⟩² = 5.0. Summed over the polar modes, α is 6.54, and with a mean phonon of 58 meV the length √(ħ/2mω) is 3.6 Å. The polaron is bound by 434 meV, and its mass is 58. The polaron's binding and mass count as no value, since so strongly coupled a carrier may well trap itself and hop, which a large polaron's model doesn't describe. Another valley at the zone-boundary point k = (0, 0, 0.5), 0.15 eV further from the gap, is left out."]}, "run_times": {"this_property": ["r²SCAN DFPT Γ-point phonons, permittivity and Born charges with their ground state (26 atoms, 40 k-points, further k-points of its own for the field's response): 75 s on 16 vCPUs (Intel Xeon).", "r²SCAN single point with band energies, 2 runs (26 atoms, 40 k-points, bands at 56 k-points): 8 to 10 s each on 16 vCPUs (Intel Xeon).", "r²SCAN single point with band energies, 3 runs (26 atoms, 40 k-points, bands at 4 k-points): 15 to 16 s each on 4 vCPUs (Intel Xeon), summing to 47 s.", "Together these used 28 vCPU-minutes."]}}